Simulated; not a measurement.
{"formula": "MgRh4Zn2Sn", "space_group": "P4/mmm", "property": "Bader charges", "method": {"name": "r²SCAN, with Bader's analysis of the density", "program": "our DFT code", "known_error": "In our tests on over 100 crystals, our DFT code's and VASP's mean charges of an element differed by 0.01 e in the median, and by about 0.3 e at most, in perchlorates, where our DFT code's match a calculation with all the electrons."}, "notes": ["Sites are numbered by element in the order of the structure's list, and are given only where an element's atoms differ by 0.05 e or more.", "A Bader charge is not an oxidation state: in a salt it's usually smaller, and in an alloy it also counts how the atoms share the space.", "Our own script averages the atoms' charges, and gives any maximum of the density on a bond between two like atoms of a non-metal or metalloid to those atoms.", "Electrons between the atoms, as in an electride, count as an atom's unless the density has a maximum there.", "The values leave out spin–orbit coupling."], "structure": {"cell": {"a": 4.339, "c": 6.118}, "sites": [["Mg", "1a", 0, 0, 0], ["Rh", "4i", 0, 0.5, 0.2499], ["Zn", "1b", 0, 0, 0.5], ["Zn", "1c", 0.5, 0.5, 0], ["Sn", "1d", 0.5, 0.5, 0.5]], "relaxed_in": "r²SCAN", "starting_structure": "a calculated one from the Open Quantum Materials Database"}, "values": {"mean_charges_e": {"Mg": 1.6, "Rh": -0.81, "Zn": 0.41, "Sn": 0.81}, "charges_of_unlike_sites_e": {"Zn1": 0.47, "Zn2": 0.35}, "mean_basin_volumes_Å3": {"Mg": 5.0, "Rh": 18.4, "Zn": 11.3, "Sn": 14.2}}, "ground_state": {"method": "r²SCAN", "program": "our DFT code", "energy_above_hull_meV_per_atom": 13, "magnetic_order": "none"}, "run_times": {"this_property": ["Our DFT code, r²SCAN single point with Bader charges (8 atoms, 768 k-points): 26 s on 4 vCPUs (AMD EPYC)."]}}